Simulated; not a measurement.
{"formula": "MnTi2S4", "space_group": "R3m", "property": "magnetic ground state among collinear orders", "method": {"name": "r²SCAN", "program": "dft", "known_error": "On metals of V to Ni other than oxides and halides in our tests, it told rightly whether a magnet has a net moment or is an antiferromagnet in 82 of 96, made strong magnets' net moments 14% too large on average, and gave moments to 13 of 22 that have no magnetic order. Its competing phases and elements may have used any of our builds. Put on one zero, their energies agreed within 0.13 meV per atom in nine of ten, but about one magnetic run in fifty ended in another state."}, "notes": ["The moments are spins alone, and a site's is that within a sphere whose radius is about 0.4 of its atom's shortest bond.", "A label such as Mn2 counts that element's sites, in the structure's order.", "Plain r²SCAN's moments in the antiferromagnetic metals that we tested were about right where the measured ones are large, but 1 to 2 μB too high where those are about 2 μB or less. Plain r²SCAN also gives moments, small or large, to many metals that have no magnetic order.", "Without a U, r²SCAN can turn an insulating sulfide or selenide with moments into a metal, as r²SCAN did GaV₄S₈ in our tests, though most such metals had no gap in HSE06 either."], "caution": "Some of these results are doubtful; see the notes after them.", "values": {"magnetic_order": "antiferromagnetic", "kind_of_order_is_decided_in_this_method": false, "net_moment_μB_per_formula_unit": 0.0, "site_moments_μB": {"Mn2": [3.97, -3.97], "Mn1": [4.08, -4.08], "Ti2": [0.72, -0.72], "Ti1": [0.58, -0.58], "S4": [0.03, -0.03]}, "list_of_orders": [{"order": "Mn opposed to Ti (spins opposed in none of the Ti–Ti pairs at 3.64 Å, all of the Mn–Ti pairs at 4.26 Å and none of the Mn–Mn pairs at 4.45 Å)", "energy_meV_per_magnetic_atom": -23}, {"order": "the ground state's order (spins opposed in 1/4 of the Ti–Ti pairs at 3.64 Å, 5/8 of the Mn–Ti pairs at 4.26 Å and 3/4 of the Mn–Mn pairs at 4.45 Å)", "energy_meV_per_magnetic_atom": -8.3}, {"order": "spins opposed in 1/4 of the Ti–Ti pairs at 3.64 Å, 5/8 of the Mn–Ti pairs at 4.26 Å and 1/4 of the Mn–Mn pairs at 4.45 Å", "energy_meV_per_magnetic_atom": -3.6}, {"order": "parallel spins (0.9 μB on Ti)", "energy_meV_per_magnetic_atom": 0}]}, "structure": {"cell": {"a": 7.268, "c": 17.631}, "sites": [["Mn", "3a", 0, 0, 0], ["Mn", "3a", 0, 0, 0.2464], ["Ti", "3a", 0, 0, 0.6076], ["Ti", "9b", 0.1672, 0.8328, 0.4542], ["S", "3a", 0, 0, 0.3791], ["S", "3a", 0, 0, 0.8642], ["S", "9b", 0.1524, 0.8476, 0.7032], ["S", "9b", 0.1734, 0.8266, 0.1987]], "relaxed_in": "r²SCAN", "starting_structure": "a calculated one from the Alexandria database"}, "ground_state": {"method": "r²SCAN", "program": "dft", "energy_above_hull_meV_per_atom": 39}, "notes_on_the_results": {"notes": ["By their coarse meshes of k-points, the list's energies can be several meV off.", "The crystal's relaxation began in space group Fd-3m with 14 atoms in the primitive cell, and didn't keep that symmetry.", "Another structure of this formula, one built by analogy in space group C2/m, lies 34 meV per atom below the crystal.", "The magnetic order is undecided, since the lowest states are too close to rank with confidence. One of them has a net moment of 3.0 μB per formula unit, and the values are for another. Spins are parallel out to 3.65 Å, and opposed in all of the Ti1–Ti2 pairs at 3.80 Å and in all of the Mn1–Ti2 pairs at 4.21 Å.", "This is the lowest state found from 17 collinear starts. The list's distances and energies, per Mn or Ti atom, are from rougher runs with fewer k-points, on the structure relaxed from parallel spins. With the two compared states relaxed and with the full k-points, this state lies 25 meV per Mn or Ti atom below parallel spins. The order that is lowest in the list ends 2.2 meV per Mn or Ti atom above this one. The list leaves out further states, from +2.2 up.", "This order ends lower than in the list, after a relaxation that strains the crystal by up to 1.0% and shifts atoms by up to 0.20 Å."]}}